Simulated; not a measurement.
{"formula": "Pb5V3O12F", "space_group": "P6_3/m", "property": "refractive index and optical absorption", "method": {"name": "r²SCAN by independent particles, moved to HSE06's gap, without excitons, local fields, phonons or spin–orbit coupling", "program": "dft", "known_error": "In our tests on 54 crystals with direct gaps over 1.2 eV, it missed the refractive index measured below the gap by 3% on average, while Abbe numbers were about a quarter too high, and absorption near the edge was often only half the measured."}, "notes": ["If p, d or f levels of Pb form a band edge, spin–orbit coupling mixes them, which can brighten a weak or forbidden transition, though not one that parity forbids.", "The onsets share the error of HSE06's gap. In our tests on 35 oxides of early transition metals to which it gave over 4 eV, HSE06's gap was always wider than the measured one, mostly an edge of absorption, by 1.0 eV on average.", "In our tests on five halides of Tl or Pb, HSE06's gap with the coupling was 0.4 to 1.0 eV narrower than the measured one.", "Coordinates of k are in the reciprocal axes of the conventional cell.", "The remaining notes are on the crystal's structure and ground state.", "In our tests on thirteen oxides of pentavalent V, the gap in r²SCAN was from 13% narrower than the measured one to 30% wider, and more often wider.", "With spin–orbit coupling a gap in r²SCAN is usually too narrow, so it needn't be nearer the real one than the gap without."], "caution": "Some of these results are doubtful; see the notes after them.", "structure": {"cell": {"a": 10.194, "c": 7.431}, "sites": [["Pb", "4f", "1/3", "2/3", 0.0091], ["Pb", "6h", 0.2487, 0.0088, 0.25], ["V", "6h", 0.4024, 0.3753, 0.25], ["O", "6h", 0.1662, 0.6724, 0.25], ["O", "6h", 0.5229, 0.1202, 0.25], ["O", "12i", 0.0882, 0.3455, 0.568], ["F", "2a", 0, 0, 0.25]], "relaxed_in": "r²SCAN", "starting_structure": "a calculated one from the Materials Cloud three-dimensional crystals database, as copied in the data set Massive Atomic Diversity"}, "values": {"refractive_index_at_long_wavelengths": 2.18, "electronic_permittivity": 4.74, "refractive_index_at_589_nm": 2.25, "refractive_index_at_589_nm_by_polarisation": {"across c": 2.26, "along c": 2.24}, "birefringence_at_long_wavelengths": 0.014, "birefringence_at_589_nm": 0.022, "abbe_number": 21, "onset_of_direct_absorption_at_1_per_μm_eV": 4.25, "onset_above_band_gap_eV": 0.2, "onset_of_direct_absorption_at_10_per_μm_eV": 4.31, "direct_absorption_at_589_nm_per_μm": 0, "efficiency_of_an_ideal_solar_cell_0.5_μm_thick_by_direct_absorption_percent": 0.0}, "ground_state": {"method": "r²SCAN", "program": "dft", "energy_above_hull_meV_per_atom": 0, "magnetic_order": "none"}, "notes_on_the_results": {"notes": ["Every transition is moved up by 0.93 eV, which makes the least direct gap 4.25 eV, as in HSE06. The band gap in HSE06 is 4.05 eV, and without phonons nothing is absorbed between the two.", "The transition across r²SCAN's least direct gap, at a point near k = (0.33, 0.14, 0.3), is forbidden or nearly so: its Kane energy 2|p|²/m is under 0.01 eV. The first transition at that point whose mean Kane energy is 1 eV or more lies 1.07 eV higher. But absorption is strong just above that gap, so the transition across the least direct gap doesn't describe the edge.", "The polarisations' onsets lie close together: their spread, from where one reaches 1 per μm to where all do, is 0.04 eV.", "Up to 11 eV, the mean ε₂, smoothed by 0.1 eV, has peaks of 6.1 at 6.1 eV and 8.6 at 7.6 eV.", "Spin–orbit coupling, which is left out, narrows the least direct gap by 0.16 eV, and may move the onsets by as much.", "The remaining notes are on the crystal's structure and ground state.", "The ground state's band edges weren't searched for again with spin–orbit coupling, so its gap with that may be too wide."]}, "run_times": {"this_property": ["HSE06 single point with band energies (42 atoms, 12 k-points, bands at 6 k-points): 70 s on 16 vCPUs (AMD EPYC).", "r²SCAN single point with independent-particle optics (42 atoms, 36 k-points, 355 bands, k·p interpolation between the k-points): 3.0 min on 4 vCPUs (AMD EPYC).", "r²SCAN single point with independent-particle optics (42 atoms, 36 k-points, 1 k-point for the optics, 99 empty bands): 28 s on 16 vCPUs (AMD EPYC).", "Together these used 38 vCPU-minutes."]}}